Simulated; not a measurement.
{"material": "Nb₂AlC on diamond(001)", "family": "contacts to diamond", "design": {"semiconductor": "diamond", "face": "(001)", "contact": "Nb2AlC", "termination": null}, "name": "Nb₂AlC on diamond(001)", "semiconductor": "diamond", "semiconductor_face": "(001)", "contact": "Nb2AlC", "contact_structure": "MAX phase", "contact_space_group": "P6_3/mmc", "spin": "none, so any magnetic order is left out", "terminating_element": null, "segregated_element": null, "method": "Periodic cells of alternating semiconductor and contact, each with two interfaces and its own orientation of the contact, which takes the strain. The learned potential PET-MAD chose each cell's endings and arrangement. Our DFT code then relaxed all but the semiconductor's middle in r²SCAN (PAW, 480 eV). A barrier joins r²SCAN's Fermi level to the bulk's HSE06 band edges through the electrostatic potential in that middle, with spin–orbit coupling in the valence edge. It and the interface energy are means of the cell's two interfaces. The interface energy is against the bulk semiconductor and the strained contact, whose strain energy is the learned potential's, at the chemical potentials given, which are in the middle of any range that is left free, and against the pure element for any added atoms. That with no reservoir has each cell at the potentials that favour it least, of those that the two crystals allow. A relaxation has settled once its forces are under 0.12 eV/Å and the next step promises under 0.03 eV, or once they are under 0.35 eV/Å and two steps have gained under 0.03 eV.", "check_against_measurements": {"summary": "This method failed its comparison with measurements on such contacts. Against published hole barriers of 38 contacts on bare or terminated diamond, it was 0.62 eV off (root mean square), and 0.31 eV too high on average. The difference between two contacts or terminations was 0.66 eV off, which ties with the 0.67 eV of predicting none. Compounds and interface energies are unchecked. That comparison came before terminated faces were made to keep their order, and a rerun of most of those cases was no better. The calculated gap is 5.30 eV, against a measured 5.47 (as quoted by Baumann and Nemanich, Journal of Applied Physics 83, 2072, 1998). So these values are this method's, and aren't known to be a real contact's.", "properties": {}}, "notes": ["with one cell, the barrier is that of the arrangement found, and another search could give a different one", "every interface is clean and at 0 K; the search lets the outer 3 to 4 Å of each crystal mix, which for a reactive metal can take up most or all of the contact, as that may be only 11 Å thick", "the search is short and can miss the lowest arrangement, and the barriers have no image lowering or band bending", "the k-mesh is shifted to leave out the zone's centre, so states at a band's very edge aren't sampled; a negative barrier means that the Fermi level lies in the band, and its size is rough", "VASP supplied the band edges' small steps from the k-mesh to the true extrema, and the spin–orbit shift"], "electron_barrier_eV": 3.86, "hole_barrier_eV": 1.43, "hse06_band_gap_eV": 5.3, "interface_energy_J_per_m2": 2.71, "interface_energy_with_no_reservoir_J_per_m2": 4.03, "values_are": "means over the cells", "cells_without_a_result": 0, "barrier_standard_error_eV": 0.14, "barrier_standard_error_is": "from the 0.14 eV by which such a contact's cells usually scatter", "chemical_potentials_against_the_elements_eV": {"C": 0.0, "Nb": -0.63, "Al": -1.25}, "cells": [{"contact_face": "(0001)", "contact_strains_percent": [-2.7, -6.4], "area_angstrom2": 38.0, "formula": "C152Al15Nb40", "electron_barrier_eV": 3.86, "hole_barrier_eV": 1.43, "interface_energy_J_per_m2": 2.71, "k_mesh": [6, 4, 1], "largest_force_eV_per_angstrom": 0.24, "relaxation_settled": true, "thickest_mixed_layer_angstrom": 0.0, "contact_atoms": 75, "contact_atoms_over_3.6_angstrom_from_the_semiconductors": 55, "structure_from_the_learned_potential": {"lattice_angstrom": [[-5.035, 0.0, 0.0], [-2.518, -7.553, 0.0], [-1.265, -2.513, 46.442]], "species": ["Nb", "Nb", "Nb", "Nb", "Nb", "C", "C", "C", "C", "C", "Nb", "Nb", "Nb", "Nb", "Nb", "C", "C", "C", "C", "C", "C", "C", "C", "C", "C", "C", "C", "C", "C", "C", "C", "C", "C", "C", "C", "C", "C", "C", "C", "C", "C", "C", "C", "C", "C", "C", "C", "C", "C", "C", "C", "C", "C", "C", "C", "C", "C", "C", "C", "C", "C", "C", "C", "C", "C", "C", "C", "C", "C", "C", "C", "C", "C", "C", "C", "C", "C", "C", "C", "C", "C", "C", "C", "C", "C", "C", "C", "C", "C", "C", "C", "C", "C", "C", "C", "C", "C", "C", "C", "C", "C", "C", "C", "C", "C", "C", "C", "C", "C", "C", "C", "C", "C", "C", "C", "C", "C", "C", "C", "C", "C", "C", "C", "C", "C", "C", "C", "C", "C", "C", "C", "C", "C", "C", "C", "C", "C", "C", "C", "C", "C", "C", "C", "C", "C", "C", "C", "Nb", "Nb", "Nb", "Nb", "Nb", "C", "C", "C", "C", "C", "Nb", "Nb", "Nb", "Nb", "Nb", "Al", "Al", "Al", "Al", "Al", "Nb", "Nb", "Nb", "Nb", "Nb", "C", "C", "C", "C", "C", "Nb", "Nb", "Nb", "Nb", "Nb", "Al", "Al", "Al", "Al", "Al", "Nb", "Nb", "Nb", "Nb", "Nb", "C", "C", "C", "C", "C", "Nb", "Nb", "Nb", "Nb", "Nb", "Al", "Al", "Al", "Al", "Al"], "cartesian_positions_angstrom": [[-2.052, -4.289, -14.195], [-4.57, -5.808, -14.199], [-4.585, -2.78, -14.131], [-2.057, -1.273, -14.138], [-7.104, -7.318, -14.132], [-5.413, -4.286, -12.87], [-2.897, -5.812, -12.874], [-5.421, -1.272, -12.828], [-2.854, -2.788, -12.816], [-5.371, -7.308, -12.823], [-3.663, -4.295, -11.638], [-6.181, -5.805, -11.644], [-3.688, -1.269, -11.56], [-1.138, -2.772, -11.397], [-3.657, -7.318, -11.399], [-5.084, -1.264, -9.868], [-2.444, -1.267, -9.851], [-5.044, -4.232, -9.708], [-2.526, -5.85, -9.703], [-2.516, -4.205, -9.683], [-5.027, -5.875, -9.682], [-3.78, -1.265, -9.011], [-1.246, -1.261, -8.967], [-3.781, -3.873, -8.868], [-3.777, -6.201, -8.875], [-6.298, -3.875, -8.872], [-6.294, -6.199, -8.874], [-6.295, -7.529, -8.08], [-3.775, -2.549, -8.073], [-1.254, -2.548, -8.045], [-3.777, -7.526, -8.046], [-3.78, -5.038, -7.885], [-6.298, -5.04, -7.884], [-2.515, -2.531, -7.16], [-5.04, -7.548, -7.153], [-5.032, -2.522, -7.154], [-2.517, -7.544, -7.16], [-2.521, -5.04, -7.042], [-5.04, -5.04, -7.04], [-2.521, -1.267, -6.262], [-5.03, -1.254, -6.26], [-2.515, -3.765, -6.202], [-5.037, -3.764, -6.203], [-2.516, -6.313, -6.198], [-5.039, -6.312, -6.203], [-1.26, -1.253, -5.364], [-3.777, -1.26, -5.356], [-1.257, -3.76, -5.32], [-3.781, -6.309, -5.328], [-3.776, -3.764, -5.326], [-6.292, -6.31, -5.323], [-1.259, -0.003, -4.449], [-1.257, -2.506, -4.449], [-3.775, -2.516, -4.444], [-3.773, -0.005, -4.445], [-6.298, -5.036, -4.444], [-3.779, -5.037, -4.444], [-5.036, -5.036, -3.561], [-5.036, -2.518, -3.561], [-2.518, -5.036, -3.561], [-2.518, -2.518, -3.561], [-2.518, 0.0, -3.561], [0.0, 0.0, -3.561], [-5.036, -3.777, -2.67], [-5.036, -1.259, -2.67], [-2.518, -3.777, -2.67], [-2.518, -1.259, -2.67], [-5.036, -6.294, -2.67], [-2.518, -6.294, -2.67], [-3.777, -6.294, -1.78], [-3.777, -3.777, -1.78], [-6.294, -6.294, -1.78], [-6.294, -3.777, -1.78], [-1.259, -1.259, -1.78], [-3.777, -1.259, -1.78], [-3.777, -5.036, -0.89], [-3.777, -2.518, -0.89], [-6.294, -5.036, -0.89], [-1.259, -2.518, -0.89], [-1.259, 0.0, -0.89], [-3.777, 0.0, -0.89], [-2.518, -7.553, 0.0], [-2.518, -5.036, 0.0], [-5.036, -7.553, 0.0], [-5.036, -5.036, 0.0], [-5.036, -2.518, 0.0], [-2.518, -2.518, 0.0], [-2.518, -6.294, 0.89], [-2.518, -3.777, 0.89], [-5.036, -6.294, 0.89], [-5.036, -3.777, 0.89], [-5.036, -1.259, 0.89], [-2.518, -1.259, 0.89], [-3.777, -1.259, 1.78], [-6.294, -6.294, 1.78], [-1.259, -1.259, 1.78], [-3.777, -6.294, 1.78], [-3.777, -3.777, 1.78], [-1.259, -3.777, 1.78], [-6.294, -7.553, 2.67], [-6.294, -5.036, 2.67], [-3.777, -7.553, 2.67], [-3.777, -5.036, 2.67], [-3.777, -2.518, 2.67], [-1.259, -2.518, 2.67], [-2.518, -2.518, 3.561], [-5.036, -7.553, 3.561], [-5.036, -2.518, 3.561], [-2.518, -7.553, 3.561], [-2.518, -5.036, 3.561], [-5.036, -5.036, 3.561], [-5.034, -1.27, 4.435], [-2.524, -6.276, 4.439], [-5.037, -6.283, 4.435], [-2.517, -1.269, 4.442], [-5.038, -3.78, 4.469], [-2.521, -3.781, 4.47], [-3.784, -6.28, 5.317], [-6.294, -6.277, 5.314], [-3.78, -1.275, 5.318], [-1.254, -1.277, 5.319], [-1.259, -3.779, 5.374], [-3.781, -3.785, 5.374], [-6.297, -7.554, 6.145], [-3.782, -7.553, 6.149], [-3.777, -2.515, 6.265], [-1.253, -2.512, 6.271], [-6.297, -5.044, 6.266], [-3.782, -5.048, 6.272], [-0.003, -0.004, 6.99], [-5.042, -7.552, 6.992], [-2.514, -2.498, 7.16], [-2.516, -5.064, 7.163], [-5.033, -2.495, 7.194], [-5.044, -5.067, 7.186], [-5.042, -1.163, 7.984], [-5.042, -6.39, 7.985], [-2.524, -6.397, 7.984], [-2.522, -1.167, 7.978], [-2.512, -3.779, 8.084], [-5.038, -3.784, 8.129], [-3.772, -0.833, 8.789], [-3.774, -6.721, 8.797], [-6.308, -6.746, 8.819], [-1.275, -0.809, 8.814], [-3.706, -3.787, 8.97], [-1.312, -3.785, 8.98], [-2.398, -2.283, 10.51], [-2.399, -5.288, 10.509], [-4.951, -3.786, 10.679], [-4.925, -6.81, 10.752], [-4.925, -0.769, 10.754], [-4.115, -5.308, 11.935], [-4.114, -2.27, 11.939], [-1.646, -3.788, 11.946], [-1.641, -0.775, 11.99], [-6.676, -6.803, 11.988], [-5.848, -5.296, 13.247], [-0.813, -2.279, 13.249], [-3.318, -3.788, 13.251], [-3.315, -6.805, 13.311], [-3.316, -0.77, 13.313], [-5.026, -0.774, 15.586], [-5.026, -6.8, 15.586], [-2.494, -5.285, 15.582], [-5.008, -3.788, 15.573], [-2.495, -2.29, 15.582], [-3.324, -0.77, 17.886], [-3.324, -6.811, 17.886], [-5.841, -5.3, 17.888], [-3.324, -3.791, 17.887], [-0.806, -2.282, 17.888], [-4.151, -2.279, 19.182], [-1.634, -0.769, 19.18], [-6.669, -6.812, 19.18], [-4.151, -5.301, 19.182], [-1.634, -3.79, 19.183], [-4.976, -0.769, 20.472], [-4.976, -6.812, 20.472], [-2.458, -5.301, 20.473], [-4.976, -3.79, 20.474], [-2.458, -2.279, 20.473], [-3.277, -0.769, 22.778], [-3.277, -6.812, 22.778], [-5.794, -5.302, 22.778], [-3.276, -3.791, 22.778], [-5.794, -2.279, 22.778], [-4.979, -0.763, 25.086], [-4.979, -6.806, 25.086], [-2.461, -5.296, 25.085], [-4.979, -3.784, 25.084], [-2.461, -2.273, 25.085], [-4.152, -2.273, 26.378], [-1.634, -0.762, 26.38], [-6.67, -6.805, 26.38], [-4.152, -5.294, 26.378], [-1.635, -3.783, 26.377], [-3.323, -0.761, 27.672], [-3.323, -6.802, 27.672], [-5.84, -5.291, 27.67], [-3.323, -3.782, 27.67], [-0.805, -2.272, 27.67], [-5.029, -0.77, 29.972], [-5.028, -6.794, 29.971], [-2.495, -5.281, 29.976], [-5.011, -3.783, 29.984], [-2.495, -2.285, 29.975]]}, "structure_relaxed_in_r2scan": {"lattice_angstrom": [[-5.035, 0.0, 0.0], [-2.518, -7.553, 0.0], [-1.241, -2.522, 46.445]], "species": ["Nb", "Nb", "Nb", "Nb", "Nb", "C", "C", "C", "C", "C", "Nb", "Nb", "Nb", "Nb", "Nb", "C", "C", "C", "C", "C", "C", "C", "C", "C", "C", "C", "C", "C", "C", "C", "C", "C", "C", "C", "C", "C", "C", "C", "C", "C", "C", "C", "C", "C", "C", "C", "C", "C", "C", "C", "C", "C", "C", "C", "C", "C", "C", "C", "C", "C", "C", "C", "C", "C", "C", "C", "C", "C", "C", "C", "C", "C", "C", "C", "C", "C", "C", "C", "C", "C", "C", "C", "C", "C", "C", "C", "C", "C", "C", "C", "C", "C", "C", "C", "C", "C", "C", "C", "C", "C", "C", "C", "C", "C", "C", "C", "C", "C", "C", "C", "C", "C", "C", "C", "C", "C", "C", "C", "C", "C", "C", "C", "C", "C", "C", "C", "C", "C", "C", "C", "C", "C", "C", "C", "C", "C", "C", "C", "C", "C", "C", "C", "C", "C", "C", "C", "C", "Nb", "Nb", "Nb", "Nb", "Nb", "C", "C", "C", "C", "C", "Nb", "Nb", "Nb", "Nb", "Nb", "Al", "Al", "Al", "Al", "Al", "Nb", "Nb", "Nb", "Nb", "Nb", "C", "C", "C", "C", "C", "Nb", "Nb", "Nb", "Nb", "Nb", "Al", "Al", "Al", "Al", "Al", "Nb", "Nb", "Nb", "Nb", "Nb", "C", "C", "C", "C", "C", "Nb", "Nb", "Nb", "Nb", "Nb", "Al", "Al", "Al", "Al", "Al"], "cartesian_positions_angstrom": [[-2.135, -4.277, -14.19], [-4.652, -5.774, -14.187], [-4.66, -2.752, -14.131], [-2.131, -1.252, -14.138], [-7.174, -7.303, -14.123], [-5.491, -4.262, -12.863], [-2.976, -5.796, -12.863], [-5.486, -1.252, -12.795], [-2.899, -2.778, -12.814], [-5.422, -7.277, -12.809], [-3.767, -4.257, -11.644], [-6.285, -5.796, -11.643], [-3.708, -1.257, -11.564], [-1.137, -2.737, -11.362], [-3.665, -7.322, -11.357], [-5.096, -1.259, -9.867], [-2.453, -1.26, -9.867], [-5.039, -4.207, -9.702], [-2.523, -5.862, -9.702], [-2.505, -4.219, -9.707], [-5.028, -5.857, -9.707], [-3.777, -1.258, -9.025], [-1.261, -1.258, -8.956], [-3.776, -3.869, -8.879], [-3.781, -6.198, -8.873], [-6.297, -3.873, -8.873], [-6.296, -6.203, -8.878], [-6.299, -7.529, -8.084], [-3.776, -2.541, -8.086], [-1.26, -2.546, -8.05], [-3.777, -7.526, -8.048], [-3.776, -5.032, -7.892], [-6.293, -5.04, -7.893], [-2.52, -2.522, -7.162], [-5.039, -7.544, -7.164], [-5.036, -2.527, -7.161], [-2.52, -7.547, -7.156], [-2.518, -5.035, -7.049], [-5.037, -5.038, -7.049], [-2.523, -1.256, -6.266], [-5.034, -1.263, -6.264], [-2.523, -3.762, -6.216], [-5.03, -3.766, -6.215], [-2.515, -6.306, -6.213], [-5.04, -6.309, -6.211], [-1.26, -1.26, -5.363], [-3.779, -1.259, -5.356], [-1.26, -3.761, -5.335], [-3.777, -6.308, -5.33], [-3.776, -3.765, -5.328], [-6.296, -6.304, -5.328], [-1.259, -0.007, -4.451], [-1.259, -2.512, -4.451], [-3.776, -2.516, -4.448], [-3.776, -0.001, -4.448], [-6.294, -5.032, -4.445], [-3.776, -5.036, -4.444], [-5.036, -5.036, -3.561], [-5.036, -2.518, -3.561], [-2.518, -5.036, -3.561], [-2.518, -2.518, -3.561], [-2.518, 0.0, -3.561], [0.0, 0.0, -3.561], [-5.036, -3.777, -2.67], [-5.036, -1.259, -2.67], [-2.518, -3.777, -2.67], [-2.518, -1.259, -2.67], [-5.036, -6.294, -2.67], [-2.518, -6.294, -2.67], [-3.777, -6.294, -1.78], [-3.777, -3.777, -1.78], [-6.294, -6.294, -1.78], [-6.294, -3.777, -1.78], [-1.259, -1.259, -1.78], [-3.777, -1.259, -1.78], [-3.777, -5.036, -0.89], [-3.777, -2.518, -0.89], [-6.294, -5.036, -0.89], [-1.259, -2.518, -0.89], [-1.259, 0.0, -0.89], [-3.777, 0.0, -0.89], [-2.518, -7.553, 0.0], [-2.518, -5.036, 0.0], [-5.036, -7.553, 0.0], [-5.036, -5.036, 0.0], [-5.036, -2.518, 0.0], [-2.518, -2.518, 0.0], [-2.518, -6.294, 0.89], [-2.518, -3.777, 0.89], [-5.036, -6.294, 0.89], [-5.036, -3.777, 0.89], [-5.036, -1.259, 0.89], [-2.518, -1.259, 0.89], [-3.777, -1.259, 1.78], [-6.294, -6.294, 1.78], [-1.259, -1.259, 1.78], [-3.777, -6.294, 1.78], [-3.777, -3.777, 1.78], [-1.259, -3.777, 1.78], [-6.294, -7.553, 2.67], [-6.294, -5.036, 2.67], [-3.777, -7.553, 2.67], [-3.777, -5.036, 2.67], [-3.777, -2.518, 2.67], [-1.259, -2.518, 2.67], [-2.518, -2.518, 3.561], [-5.036, -7.553, 3.561], [-5.036, -2.518, 3.561], [-2.518, -7.553, 3.561], [-2.518, -5.036, 3.561], [-5.036, -5.036, 3.561], [-5.033, -1.27, 4.442], [-2.518, -6.28, 4.442], [-5.037, -6.283, 4.442], [-2.514, -1.271, 4.443], [-5.037, -3.778, 4.47], [-2.517, -3.777, 4.475], [-3.779, -6.285, 5.325], [-6.293, -6.285, 5.326], [-3.775, -1.271, 5.325], [-1.253, -1.273, 5.327], [-1.255, -3.779, 5.38], [-3.781, -3.776, 5.379], [-6.292, -7.555, 6.164], [-3.776, -7.555, 6.164], [-3.778, -2.507, 6.272], [-1.252, -2.512, 6.272], [-6.291, -5.047, 6.273], [-3.781, -5.046, 6.271], [0.003, -0.005, 7.008], [-5.033, -7.555, 7.01], [-2.516, -2.5, 7.158], [-2.52, -5.063, 7.158], [-5.031, -2.499, 7.202], [-5.032, -5.061, 7.201], [-5.031, -1.169, 7.992], [-5.032, -6.389, 7.993], [-2.516, -6.389, 7.986], [-2.517, -1.172, 7.987], [-2.512, -3.78, 8.073], [-5.035, -3.78, 8.141], [-3.762, -0.824, 8.818], [-3.76, -6.74, 8.816], [-6.295, -6.726, 8.816], [-1.259, -0.832, 8.815], [-3.708, -3.78, 8.978], [-1.315, -3.779, 8.984], [-2.397, -2.29, 10.472], [-2.388, -5.259, 10.477], [-4.958, -3.778, 10.678], [-5.014, -6.779, 10.755], [-5.014, -0.764, 10.755], [-4.148, -5.3, 11.926], [-4.153, -2.245, 11.922], [-1.699, -3.773, 11.909], [-1.706, -0.765, 11.977], [-6.738, -6.784, 11.976], [-5.908, -5.274, 13.245], [-0.868, -2.272, 13.236], [-3.379, -3.773, 13.251], [-3.382, -6.798, 13.303], [-3.382, -0.742, 13.3], [-5.115, -0.764, 15.572], [-5.116, -6.778, 15.573], [-2.576, -5.274, 15.567], [-5.102, -3.772, 15.558], [-2.574, -2.267, 15.567], [-3.382, -0.75, 17.86], [-3.383, -6.792, 17.86], [-5.898, -5.282, 17.868], [-3.382, -3.77, 17.867], [-0.863, -2.259, 17.868], [-4.197, -2.26, 19.174], [-1.68, -0.749, 19.171], [-6.716, -6.792, 19.17], [-4.197, -5.281, 19.174], [-1.681, -3.771, 19.174], [-5.013, -0.75, 20.478], [-5.014, -6.793, 20.479], [-2.494, -5.284, 20.481], [-5.012, -3.772, 20.482], [-2.496, -2.26, 20.48], [-3.297, -0.748, 22.779], [-3.296, -6.792, 22.779], [-5.812, -5.281, 22.779], [-3.295, -3.77, 22.779], [-5.813, -2.258, 22.779], [-5.012, -0.75, 25.08], [-5.012, -6.793, 25.079], [-2.493, -5.284, 25.078], [-5.011, -3.772, 25.076], [-2.494, -2.26, 25.078], [-4.195, -2.261, 26.384], [-1.678, -0.75, 26.388], [-6.714, -6.792, 26.388], [-4.195, -5.281, 26.384], [-1.679, -3.771, 26.384], [-3.379, -0.75, 27.698], [-3.38, -6.793, 27.698], [-5.896, -5.283, 27.69], [-3.38, -3.771, 27.692], [-0.86, -2.26, 27.69], [-5.111, -0.765, 29.986], [-5.111, -6.778, 29.986], [-2.571, -5.275, 29.991], [-5.097, -3.772, 30.0], [-2.57, -2.268, 29.991]]}}], "notes_on_the_results": {"notes": ["the search could add or remove atoms at the chemical potentials given, as if from a reservoir, and the interface energy includes what that gained; had the two crystals been their only source, with pure elements left over, the same cells would give 4.03 J/m², or less if those elements reacted in turn"]}, "run_times": ["structure search with the learned potential PET-MAD (207 atoms): 2,568 s on 16 vCPUs (AMD EPYC).", "r²SCAN relaxation in our DFT code (207 atoms): 762 s on 16 vCPUs (AMD EPYC).", "r²SCAN single point in our DFT code (207 atoms): 864 s on 16 vCPUs (AMD EPYC)."]}